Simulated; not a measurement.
{"formula": "Cs6H2Br3Cl", "space_group": "C2/m", "property": "electric field gradients and quadrupole couplings", "method": {"name": "r²SCAN+rVV10", "program": "dft", "known_error": "In our tests on 74 crystals, 83 quadrupole couplings of various elements lay typically 10% from the measured ones, and within 25% four times in five, though small ones can be far off."}, "notes": ["The gradients are for atoms at rest. Vzz is the tensor's principal value of largest size. A coupling is the size of eQVzz/h, for the isotope's tabulated quadrupole moment Q (Stone, IAEA, INDC(NDS)-0833, 2021). A site's number counts its element's sites in the structure's order.", "Our tests had no ²H.", "The remaining notes are on the crystal's structure and ground state.", "The gap in r²SCAN+rVV10 is typically 20 to 30% too narrow, by our tests."], "caution": "Some of these results are doubtful; see the notes after them.", "structure": {"cell": {"a": 8.432, "b": 14.582, "c": 8.473, "beta": 109.44}, "sites": [["Cs", "4i", 0.2253, 0, 0.2192], ["Cs", "8j", 0.2481, 0.3262, 0.2244], ["H", "4g", 0, 0.1682, 0], ["Br", "2c", 0, 0, 0.5], ["Br", "4h", 0, 0.3397, 0.5], ["Cl", "2b", 0, 0.5, 0]], "relaxed_in": "r²SCAN+rVV10", "starting_structure": "a calculated one from the Alexandria database"}, "values": {"sites": {"Cs1": {"Vzz_1e21_V_per_m2": -1.68, "asymmetry": 0.09, "isotope": "133Cs", "quadrupole_coupling_size_MHz": 0.14, "highest_NQR_line_MHz": 0.03}, "Cs2": {"Vzz_1e21_V_per_m2": -1.61, "asymmetry": 0.36, "isotope": "133Cs", "quadrupole_coupling_size_MHz": 0.134, "highest_NQR_line_MHz": 0.028}, "H": {"Vzz_1e21_V_per_m2": -0.012, "asymmetry": 0.27, "isotope": "2H", "quadrupole_coupling_size_MHz": 0.0008, "highest_NQR_line_MHz": 0.0007}, "Br1": {"Vzz_1e21_V_per_m2": -1.84, "asymmetry": 0.41, "isotope": "79Br", "quadrupole_coupling_size_MHz": 13.7, "highest_NQR_line_MHz": 7.06}, "Br2": {"Vzz_1e21_V_per_m2": 1.24, "asymmetry": 0.94, "isotope": "79Br", "quadrupole_coupling_size_MHz": 9.25, "highest_NQR_line_MHz": 5.26}, "Cl": {"Vzz_1e21_V_per_m2": -0.53, "asymmetry": 0.17, "Vzz_axis": "at 51° to its shortest bond (to Cs)", "isotope": "35Cl", "quadrupole_coupling_size_MHz": 1.05, "highest_NQR_line_MHz": 0.528}}}, "ground_state": {"method": "r²SCAN+rVV10", "program": "dft", "energy_above_hull_meV_per_atom": 44, "magnetic_order": "none"}, "notes_on_the_results": {"notes": ["By Löwdin's projections, Cl's p orbital along the axis of Vzz holds 1.84 electrons, and the two across it 1.82 each on average. These counts move charge from anions to cations, so they compare only between sites with like neighbours, and to about 0.03 electron. In our tests an imbalance of under 0.2 electron followed the gradient poorly.", "Where the asymmetry is near 1, Vzz's sign and axis say little."]}, "run_times": {"this_property": ["r²SCAN+rVV10 single point with electric field gradients (12 atoms, 84 k-points): 6 s on 16 vCPUs (AMD EPYC).", "r²SCAN+rVV10 single point (12 atoms, 84 k-points): 23 s on 16 vCPUs (Intel Xeon).", "Together these used 7.7 vCPU-minutes."]}}